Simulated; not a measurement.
{"stack_from_the_bottom_up": "Al3Sc(111) | about 7.5 O atoms per nm² | Al3Sc(111)", "subject": "The electrical resistance and the adhesion of a join that holds foreign atoms, such as an etch, a precursor or the air leaves, as at the floor of a via in a chip's wiring.", "series": ["Conductors on both sides of about 7.5 O atoms per nm² (what changes is the conductor)", "O between two crystals of Al3Sc(111) (what changes is its amount)", "About 7.5 foreign atoms per nm² between two crystals of Al3Sc(111) (what changes is their element)"], "method": {"structure": "Plane-wave PAW r²SCAN in our DFT code, at 0 K, with a smooth cutoff centred on 540 eV and no spin–orbit coupling. The slab has 127 atoms and 87 Å², with vacuum beyond it and a dipole correction. Its crystals share one plane lattice, at which each bulk was relaxed along the normal. Each lead's outer planes keep that bulk's spacing, and the upper ones move as one block. The rest was relaxed with 12 k-points in the plane and 0.2 eV of Gaussian smearing, without spin.", "search": "The learned potentials PET-MAD-XS and PET-MAD proposed forms, in 2,700 relaxations and short anneals. Those varied each crystal's translation and twin, the foreign atoms' places, those of a compound's unlike atoms, and the number of each lead's atoms at its face (by whole formula units), which come from or go to its bulk. The first, independent searches ended 0.07, 0.18, 0.19 and 0.20 J/m² over PET-MAD's lowest, and others went on from their forms, so a lower one may well exist. r²SCAN relaxed 12 forms, and the lowest that kept both leads' crystals whole is given. The faces, their orientation and the repeat were chosen, and the foreign atoms were kept at the join and from forming a gas's molecules, so their loss wasn't tried.", "resistance": "Landauer transmission at zero bias between two semi-infinite perfect crystals, from plane-wave PAW DFT in our DFT code, in r²SCAN, PBEsol and LAK (the meta-GGA of Lebeda, Aschebrock and Kümmel), all on one structure. The junction's potential comes from a slab of 223 atoms, with about 15 Å or more of each crystal, k-points that span 38 Å or more, a Gaussian smearing of 0.1 eV and no search for lower electronic states. Each crystal's potential comes from a bulk run of its own. The plane waves fade out smoothly around 540 eV in r²SCAN, 510 eV in PBEsol and 570 eV in LAK. The conductance per area, G, is averaged over the electrons' energies at 300 K, with the atoms at rest, and is summed over 74 inequivalent k-points in r²SCAN, on a fixed mesh of 12×12. With G₁ and G₂ the perfect crystals' ballistic conductances, the specific resistance is 1/G − (1/G₁ + 1/G₂)/2, a formula that takes the arriving electrons' directions to be randomised. 1 fΩ m² is 10⁻¹⁵ Ω m².", "adhesion": "The work of separation is the least that was found for a cut at the join, with the foreign atoms free to take any place on either face, so a fast crack may need more. The leads' atoms only relax after each such move, though that can rebuild a face. None comes from or goes to the bulk on parting, so the faces keep any vacancies of the join. The potentials relaxed 1,479 partings, and r²SCAN their best 6. Those came from two independent searches, whose works differed by 0.08 J/m² (5.5%). They tried other places for the foreign atoms only in cuts that ran among them or within about a plane of the nearest, though then from any depth, and only relaxed the other cuts. Each half keeps the stack's plane lattice, and was shaken and relaxed by r²SCAN, with no other search for reconstructions. The energies are single points with 22 k-points and 0.15 eV of smearing, extrapolated to none, each with a search for lower electronic states, which tries other magnetic orders in r²SCAN only. PBEsol and RPBE use r²SCAN's structures, scaled evenly to their own mean volume of the two leads."}, "checks_and_errors": {"resistance": "This method missed its lab check. On sharp joins of 27 pairs of elemental metals, the main method differed from the resistances measured in cold, mostly sputtered multilayers by a factor of 1.8 on average, with 16 too high, and several off by over threefold. A magnet counted by a quarter of the sum of its two spins' resistances. Without the 4 pairs that mix most in those samples the mean factor was 1.6. Where two pairs' measurements differ by over 75%, it ordered them rightly 83% of the time. Through a layer of h-BN it was many orders of magnitude under the one measurement, whose transferred sheet may not have been in clean contact. We found no usable measurement for a conducting liner, a residue or a compound's join. As a second code, SIESTA with TBtrans repeated 88 of our smaller junctions in PBEsol, on the same structures and by the same formula. Of those, 53 had a liner or residue, and 81 were drawn at random. It gave no result on 2 more. It hadn't finished 2 more. Our DFT code's whole resistance differed from SIESTA's by a median 1.9%, and by at most 17%.", "adhesion": "Works of adhesion missed our lab check, on 12 similar pairs, nearly all with Cu. Clean cells at 0 K differed from the measurements, most of which were made hot, by 99% of their size on average (10 too high).", "our_tests_of_these_stacks": "In 12 stacks, longer leads with refined k-points moved the resistance by under 4%, but by 9% through graphene. In eight, denser k-points moved the work by under 1%. The structure is far less sure. Nearly tied forms have differed twofold in resistance. In ten such joins a repeat of 1.6 to 2 times the area, with nearly the same amount, changed the resistance by a median 11% and by up to 33%. It changed the work by a median 11% and by up to 43%, except that the weakest join's doubled. Those changes include any misses of the searches. In 12 drawn at random, a search of twice the effort from another seed ended over 0.01 J/m² lower twice and higher twice, by up to 0.09 J/m² (about 4% of a typical work). ", "limits": "A join with foreign atoms is in the lowest form that was found with the conductors' faces free to rearrange, and not as a process would leave it. Leads of one conductor are aligned or twinned, so their clean join has no ordinary grain boundary and little or no resistance, whereas two conductors' has its own. The repeat is too small for wide islands. Semilocal functionals can make an oxide or a halide conduct too well."}, "layers_in_r²SCAN": {"lower Al3Sc": {"crystal": "L12", "surface_cells": 3, "principal_strains_in_the_plane_percent": [0.0, 0.0], "strain_along_the_normal_percent": 0.0}, "O": {"atoms": {"O": 7}, "atoms_per_nm2": 8.1, "range_of_their_heights_A": 2.61}, "upper Al3Sc": {"crystal": "L12", "surface_cells": 3, "principal_strains_in_the_plane_percent": [0.0, 0.0], "strain_along_the_normal_percent": 0.0, "least_angle_between_its_closest_rows_and_those_of_the_crystal_below_deg": 0, "orientation": "the lower lead's"}, "the_conductor's_atoms_at_the_join_beyond_two_perfect_faces": 0}, "resistance": {"by_method": {"r²SCAN": {"specific_resistance_fOhm_m2": 2.27, "conductance_per_fOhm_m2": 0.2428, "perfect_crystal's_ballistic_conductance_per_fOhm_m2": 0.54, "percent_of_channels_reflected": 55.0, "change_in_the_resistance_on_every_other_k_point_percent": 1.7}, "PBEsol": {"specific_resistance_fOhm_m2": 2.22, "conductance_per_fOhm_m2": 0.246, "perfect_crystal's_ballistic_conductance_per_fOhm_m2": 0.541, "percent_of_channels_reflected": 54.5, "change_in_the_resistance_on_every_other_k_point_percent": 0.9}, "LAK": {"specific_resistance_fOhm_m2": 2.28, "conductance_per_fOhm_m2": 0.2423, "perfect_crystal's_ballistic_conductance_per_fOhm_m2": 0.54, "percent_of_channels_reflected": 55.1, "change_in_the_resistance_on_every_other_k_point_percent": 0.9}}, "range_across_methods_as_percent_of_their_mean": 2.6, "what_it_adds_to_a_via_of_10_by_10_nm_in_r²SCAN_ohm": 22.7}, "adhesion": {"the weakest cut": {"work_of_separation_J_m2": {"r²SCAN": 1.39, "PBEsol": 1.49, "RPBE": 0.9}, "O_atoms_on_each_half": {"lower": 1, "upper": 6}, "outer_layers_of_each_relaxed_half_ending_at_its_face": {"lower": "9 Al + 3 Sc / 9 Al + 3 Sc / 1 O", "upper": "9 Al + 3 Sc / 9 Al + 3 Sc / 6 O"}, "work_functions_of_the_parted_faces_in_r²SCAN_eV": {"lower half": 4.29, "upper half": 4.35}}}, "the_last_work_in_two_codes_by_r²SCAN_on_the_relaxation's_k_points_J_m2": {"VASP": 1.4, "our DFT code": 1.38}, "other_low_forms": [{"r²SCAN_energy_over_the_given_form_J_m2": 0.028, "r²SCAN_specific_resistance_fOhm_m2": 2.24}, {"r²SCAN_energy_over_the_given_form_J_m2": 0.04, "r²SCAN_specific_resistance_fOhm_m2": 2.25}], "with_copper_for_comparison": {"Cu(111) | about 7.5 O atoms per nm² | Cu(111)": {"specific_resistance_fOhm_m2": {"r²SCAN": 1.27, "PBEsol": 1.19, "LAK": 1.32}, "work_of_separation_J_m2": {"r²SCAN": 1.55, "PBEsol": 1.49, "RPBE": 0.67}}}, "bonds_and_charges_in_r²SCAN": {"O": {"its_atoms": {"O": {"atoms": 7, "mean_bader_charge_e": -1.81}}, "their_neighbours": {"O-O": {"shortest_A": 2.65}, "O-Al": {"shortest_A": 1.79, "within_2.24_A": {"for_each_atom": 3.0, "mean_A": 1.85}}, "O-Sc": {"shortest_A": 2.05, "within_2.53_A": {"for_each_atom": 1.0, "mean_A": 2.1}}}, "the_leads'_atoms_within_its_range_of_heights": {"Sc": {"atoms": 3, "mean_bader_charge_e": 1.37}, "Al": {"atoms": 9, "mean_bader_charge_e": 0.23}}, "the_leads'_atoms_that_it_touches_beyond_that_range": {"Al": {"atoms": 8, "mean_bader_charge_e": 0.42}, "Sc": {"atoms": 3, "mean_bader_charge_e": 1.41}}}, "the leads' deeper relaxed planes": {"lower Al3Sc": {"Al": {"atoms": 18, "mean_bader_charge_e": -0.45}, "Sc": {"atoms": 6, "mean_bader_charge_e": 1.27}}, "upper Al3Sc": {"Sc": {"atoms": 5, "mean_bader_charge_e": 1.28}, "Al": {"atoms": 16, "mean_bader_charge_e": -0.46}}}, "net_bader_charge_e_per_nm2": {"O": -14.6}}, "notes": ["From the bottom up, the repeat's layers of atoms around the O are 9 Al + 3 Sc / 9 Al + 4 O + 3 Sc (over 1.1 Å) / 9 Al + 3 O + 3 Sc (over 0.7 Å) / 9 Al + 3 Sc, with 2.6, 2.5 and 2.4 Å between their mean heights. The plane there that the fewest bonds between the leads' atoms cross has 70% as many as in the lower crystal, counting a bond as fading from 2.98 to 3.32 Å."], "structure": {"about": "The relaxed slab. Its first 24 atoms and its next 24 are perfect crystal, which the lower and the upper lead continue.", "cell_A": [[10.0101, 0.0, 0.0], [-5.005, 8.669, 0.0], [0.0, 0.0, 35.0]], "atoms_A": [["Al", -1.668, 5.779, 8.859], ["Al", 3.337, 2.89, 8.859], ["Al", 8.342, 0.0, 8.859], ["Al", 0.834, 1.445, 8.859], ["Al", 0.834, 7.224, 8.859], ["Al", 5.839, 4.334, 8.859], ["Al", 0.834, 4.334, 8.859], ["Al", 5.839, 1.445, 8.859], ["Al", -4.171, 7.224, 8.859], ["Sc", -1.668, 2.89, 8.859], ["Sc", 3.337, 0.0, 8.859], ["Sc", 3.337, 5.779, 8.859], ["Al", 1.668, 0.0, 6.5], ["Al", 1.668, 5.779, 6.5], ["Al", 6.673, 2.89, 6.5], ["Al", -0.834, 4.334, 6.5], ["Al", 4.171, 1.445, 6.5], ["Al", 4.171, 7.224, 6.5], ["Al", -0.834, 7.224, 6.5], ["Al", 4.171, 4.334, 6.5], ["Al", -0.834, 1.445, 6.5], ["Sc", -3.337, 5.779, 6.5], ["Sc", 1.668, 2.89, 6.5], ["Sc", 6.673, 0.0, 6.5], ["Sc", 4.974, 8.629, 25.794], ["Sc", -0.031, 5.739, 25.794], ["Sc", 4.974, 2.85, 25.794], ["Al", 2.471, 1.405, 25.794], ["Al", 2.471, 7.184, 25.794], ["Al", 7.476, 4.295, 25.794], ["Al", -2.534, 7.184, 25.794], ["Al", 2.471, 4.295, 25.794], ["Al", 7.476, 1.405, 25.794], ["Al", -0.031, 2.85, 25.794], ["Al", -0.031, 8.629, 25.794], ["Al", 4.974, 5.739, 25.794], ["Sc", 6.642, 5.739, 28.154], ["Sc", 1.637, 2.85, 28.154], ["Sc", 1.637, 8.629, 28.154], ["Al", -0.865, 7.184, 28.154], ["Al", 4.14, 4.295, 28.154], ["Al", 9.145, 1.405, 28.154], ["Al", -0.865, 4.295, 28.154], ["Al", 4.14, 1.405, 28.154], ["Al", 4.14, 7.184, 28.154], ["Al", -3.368, 8.629, 28.154], ["Al", 1.637, 5.739, 28.154], ["Al", 6.642, 2.85, 28.154], ["Al", -1.664, 5.836, 16.056], ["Al", 3.369, 2.83, 16.081], ["Al", 3.243, 8.655, 15.797], ["Al", 0.899, 1.5, 16.125], ["Al", 0.822, 7.161, 16.011], ["Al", 5.803, 4.334, 16.056], ["Al", 0.773, 4.348, 16.045], ["Al", 5.853, 1.483, 16.036], ["Al", -4.049, 7.256, 15.922], ["Sc", -1.691, 3.077, 15.955], ["Sc", 3.455, 0.002, 16.123], ["Sc", 3.264, 5.59, 15.891], ["Al", 1.699, 0.011, 13.629], ["Al", 1.635, 5.778, 13.596], ["Al", 6.671, 2.877, 13.623], ["Al", -0.825, 4.357, 13.587], ["Al", 4.155, 1.431, 13.632], ["Al", 4.158, 7.179, 13.571], ["Al", -0.85, 7.244, 13.624], ["Al", 4.198, 4.289, 13.601], ["Al", 9.148, 1.472, 13.591], ["Sc", -3.319, 5.767, 13.592], ["Sc", 1.657, 2.888, 13.681], ["Sc", 6.645, -0.008, 13.516], ["Al", 0.008, 2.896, 11.236], ["Al", 4.989, 0.004, 11.214], ["Al", 5.005, 5.77, 11.222], ["Al", -2.502, 7.236, 11.237], ["Al", 2.5, 4.319, 11.225], ["Al", 7.518, 1.457, 11.218], ["Al", 2.502, 1.447, 11.253], ["Al", 2.507, 7.209, 11.207], ["Al", -2.497, 4.341, 11.216], ["Sc", -0.002, 0.0, 11.256], ["Sc", -0.003, 5.79, 11.248], ["Sc", 5.012, 2.879, 11.255], ["Sc", -4.766, 8.644, 18.63], ["Sc", -0.133, 5.598, 18.562], ["Sc", 4.867, 2.917, 18.63], ["Al", 2.521, 1.459, 18.549], ["Al", 2.256, 6.977, 18.556], ["Al", 7.415, 4.316, 18.552], ["Al", -2.42, 7.182, 18.587], ["Al", 2.431, 4.258, 18.547], ["Al", 7.279, 1.601, 18.586], ["Al", 0.061, 2.86, 18.492], ["Al", -0.075, 8.642, 18.666], ["Al", 5.006, 5.656, 18.671], ["Sc", 6.691, 5.729, 21.016], ["Sc", 1.684, 2.866, 21.022], ["Sc", 1.567, 8.629, 21.207], ["Al", -0.85, 7.164, 20.998], ["Al", 4.145, 4.309, 21.052], ["Al", 9.186, 1.366, 21.068], ["Al", -0.856, 4.265, 21.015], ["Al", 4.147, 1.416, 21.014], ["Al", 4.187, 7.213, 21.045], ["Al", -3.339, 8.633, 21.061], ["Al", 1.567, 5.722, 21.036], ["Al", 6.579, 2.867, 21.045], ["Sc", 8.309, 2.836, 23.372], ["Sc", -1.684, 8.629, 23.387], ["Sc", 3.298, 5.758, 23.378], ["Al", 0.796, 4.298, 23.419], ["Al", 5.784, 1.443, 23.459], ["Al", 5.827, 7.177, 23.424], ["Al", 0.823, 1.412, 23.425], ["Al", 0.781, 7.147, 23.459], ["Al", 5.801, 4.295, 23.42], ["Al", -1.688, 5.722, 23.416], ["Al", 3.313, 2.869, 23.423], ["Al", 3.305, 8.631, 23.463], ["O", 4.886, 8.615, 16.556], ["O", 8.973, 1.49, 19.164], ["O", 7.586, 1.307, 16.835], ["O", 2.543, 7.33, 16.811], ["O", 3.959, 7.098, 19.108], ["O", 1.771, 8.62, 19.071], ["O", 5.117, 5.951, 16.865]]}, "run_times": ["r²SCAN relaxation of a bulk crystal, in our DFT code (4 atoms): 14 s on 16 vCPUs (AMD EPYC).", "r²SCAN relaxation of the bulk crystals on their common plane lattice, in our DFT code (4 atoms): 18 s on 16 vCPUs (AMD EPYC).", "search for the stack's forms with the learned potentials PET-MAD-XS and PET-MAD, 10 runs (127 atoms): 1,134 to 5,071 s each on 16 vCPUs (AMD EPYC, Intel Xeon).", "r²SCAN relaxation of the stack, in our DFT code, 12 runs (127 atoms): 16 to 24 s each on one H200.", "r²SCAN single point, in our DFT code, 5 runs (61 to 127 atoms): 27 to 45 s each on one H200.", "search for the weakest cut with the learned potentials PET-MAD-XS and PET-MAD, 2 runs (127 atoms): 453 to 510 s each on 16 vCPUs (AMD EPYC, Intel Xeon).", "r²SCAN relaxation of one of the parted halves, in our DFT code, 11 runs (53 to 74 atoms): 9 to 14 s each on one H200.", "r²SCAN relaxation of one of the parted halves, in our DFT code (54 atoms): 12 s on one H100.", "PBEsol relaxation of a bulk crystal, in our DFT code (4 atoms): 15 s on 16 vCPUs (AMD EPYC).", "PBEsol single point, in our DFT code, 3 runs (61 to 127 atoms): 14 to 27 s each on one H200.", "RPBE relaxation of a bulk crystal, in our DFT code (4 atoms): 16 s on 16 vCPUs (AMD EPYC).", "RPBE single point, in our DFT code, 3 runs (61 to 127 atoms): 18 to 21 s each on one H200.", "r²SCAN transmission in our DFT code, 3 runs (223 atoms): 93 to 99 s each on one H200.", "PBEsol transmission in our DFT code (223 atoms): 93 s on one H200.", "LAK transmission in our DFT code (223 atoms): 100 s on one H200."]}